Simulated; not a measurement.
{"formula": "SrPtP", "space_group": "P2_13", "property": "orbital make-up of the electronic states", "method": {"name": "r²SCAN, with Löwdin's projections of the states", "program": "our DFT code", "known_error": "In our tests on 61 crystals, our DFT code and VASP agreed within 0.05 eV on a centre and 1 point on a share nine times in ten, but another choice of orbitals often changes a share by 10 to 60% of itself, and typically moves a centre by 0.1 eV, or by 0.3 for an early metal's d and 0.7 for a metal's p."}, "notes": ["Our DFT code projects the states on free atoms' orbitals, made orthogonal by Löwdin's method, and our own script averages over energy, so counts and shares are approximate.", "A shell's centre is the mean energy of the middle 80% of its filled states, over all its element's atoms, and its marks are the means around their 10% and 90% points. Its count includes its share of the bonds, so a formally empty shell has one too.", "Energies are from the Fermi level, and states are counted down to −12 eV, or −17 for P 3p. A shell may have gaps between its marks, so its centre is a mean and needn't be a level. Weight in a distant band can pull a mark far out, and the centre too.", "Densities of states are of both spins, and are converged to about 5%, except beside narrow peaks and in dips. Those at the Fermi level are averaged over about 0.1 eV, so beside a steep edge they take in its tail.", "The rest of the states lies in shells that aren't named, such as most elements' outer s, or in no orbital, as between the atoms. Most metals' empty p shells aren't projected on, so their neighbours' counts and shares take in part of that weight.", "The empty d shell of Sr is projected on for the shares, and not for the counts.", "The d shell of Sr is wide enough to take in part of the neighbours' states, so its weight at the Fermi level can be too high.", "These states are calculated without spin–orbit coupling, which would split Pt 5d."], "structure": {"cell": {"a": 6.398}, "sites": [["Sr", "4a", 0.1031, 0.1031, 0.1031], ["Pt", "4a", 0.4076, 0.4076, 0.4076], ["P", "4a", 0.8239, 0.8239, 0.8239]], "relaxed_in": "r²SCAN", "starting_structure": "a calculated one from the Open Quantum Materials Database"}, "values": {"filled_shells": {"Pt 5d": {"electrons_per_atom": 9.1, "centre_eV": -3.94, "lower_mark_eV": -6.0, "upper_mark_eV": -2.1}, "P 3p": {"electrons_per_atom": 4.1, "centre_eV": -4.05, "lower_mark_eV": -6.4, "upper_mark_eV": -0.9}}, "states_at_the_fermi_level_per_eV_per_atom": 0.23, "mean_states_per_eV_per_atom_in_ranges_from_the_fermi_level": {"−1.5 to 0 eV": 0.35, "−0.3 to 0 eV": 0.55, "0 to 0.3 eV": 0.15, "0 to 1.5 eV": 0.35}, "shares_at_the_fermi_level_percent": {"P 3p": 31, "Sr 4d": 30, "Pt 5d": 27, "the rest": 13}, "states_at_the_fermi_level_per_eV_per_atom_of_its_element": {"Sr 4d": 0.2, "Pt 5d": 0.18, "P 3p": 0.21}}, "ground_state": {"method": "r²SCAN", "program": "our DFT code", "energy_above_hull_meV_per_atom": 0, "magnetic_order": "none"}, "notes_on_the_results": {"notes": ["Within 1.5 eV of the Fermi level the density of states, per eV and atom and averaged over about 0.1 eV, is highest (0.65) at +1.35 eV. Within 1.5 eV of the Fermi level it is lowest (0.088) at +1.05 eV."]}, "run_times": {"this_property": ["Our DFT code, r²SCAN single point with density of states, 2 runs (12 atoms, 6×6×6 k-mesh, 11×11×11 k-mesh for the density of states): 20 to 25 s each on 16 vCPUs (AMD EPYC).", "Of these, the runs added for the analysis of the shells (methods run: r²SCAN) used 6.7 vCPU-minutes.", "Of these, the runs added for the analysis of the Fermi level (methods run: r²SCAN) used 5.3 vCPU-minutes.", "A calculation may also rest on runs that weren't added for it."]}}